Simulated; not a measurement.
{"formula": "Nd2W2O7(TeO3)2", "space_group": "P-1", "property": "electric field gradients and quadrupole couplings", "method": {"name": "r²SCAN", "program": "our DFT code", "known_error": "In our tests on 74 crystals, 83 quadrupole couplings of various elements lay typically 10% from the measured ones, and within 25% four times in five, though small ones can be far off."}, "notes": ["The gradients are for atoms at rest. Vzz is the tensor's principal value of largest size. A coupling is the size of eQVzz/h, for the isotope's tabulated quadrupole moment Q (Stone, IAEA, INDC(NDS)-0833, 2021). A site's number counts its element's sites in the structure's order.", "Spin–orbit coupling is left out, which can move the gradients at and beside W and Te. In our tests it moved some heavy elements' by next to nothing, and Bi's in Bi₂Se₃ by over half.", "We haven't compared a gradient at W1 and W2 with measurement, so the known error doesn't cover it.", "Any hyperfine field from the 4f moments of Nd is left out.", "The remaining notes are on the crystal's structure and ground state.", "Nd is calculated as trivalent, with its 4f electrons held in the core, so their moment and levels are left out. Its PAW file is pslibrary's, regenerated with an added f projector that was set by agreement with VASP.", "The gap in r²SCAN is usually too narrow, but the 4f levels that are left out, above all Pr's and Tb's, can really lie inside a wide gap, and make the real one narrower still.", "The ground state's values with spin–orbit coupling are our DFT code's without it, plus the changes that VASP finds in r²SCAN, since our DFT code can't add it with our PAW files that hold 4f electrons in the core."], "caution": "Some of these results are doubtful; see the notes after them.", "values": {"sites": {"Nd1": {"Vzz_1e21_V_per_m2": null}, "Nd2": {"Vzz_1e21_V_per_m2": null}, "W1": {"Vzz_1e21_V_per_m2": -18.2, "asymmetry": 0.57}, "W2": {"Vzz_1e21_V_per_m2": 27.1, "asymmetry": 0.79}, "Te1": {"Vzz_1e21_V_per_m2": -47.6, "asymmetry": 0.33}, "Te2": {"Vzz_1e21_V_per_m2": -52.1, "asymmetry": 0.3}, "O1": {"Vzz_1e21_V_per_m2": -1.44, "asymmetry": 0.93, "Vzz_axis": "at 60° to its shortest bond (to W)", "isotope": "17O", "quadrupole_coupling_size_MHz": 0.893, "highest_NQR_line_MHz": 0.239}, "O2": {"Vzz_1e21_V_per_m2": 11.8, "asymmetry": 0.27, "Vzz_axis": "towards a neighbouring Te", "isotope": "17O", "quadrupole_coupling_size_MHz": 7.29, "highest_NQR_line_MHz": 2.15}, "O3": {"Vzz_1e21_V_per_m2": 10.0, "asymmetry": 0.33, "Vzz_axis": "towards a neighbouring Te", "isotope": "17O", "quadrupole_coupling_size_MHz": 6.19, "highest_NQR_line_MHz": 1.82}, "O4": {"Vzz_1e21_V_per_m2": -3.44, "asymmetry": 0.88, "Vzz_axis": "at 48° to its shortest bond (to W)", "isotope": "17O", "quadrupole_coupling_size_MHz": 2.13, "highest_NQR_line_MHz": 0.574}, "O5": {"Vzz_1e21_V_per_m2": 10.5, "asymmetry": 0.33, "Vzz_axis": "towards a neighbouring Te", "isotope": "17O", "quadrupole_coupling_size_MHz": 6.52, "highest_NQR_line_MHz": 1.91}, "O6": {"Vzz_1e21_V_per_m2": 9.66, "asymmetry": 0.21, "Vzz_axis": "towards a neighbouring Te", "isotope": "17O", "quadrupole_coupling_size_MHz": 5.98, "highest_NQR_line_MHz": 1.78}, "O7": {"Vzz_1e21_V_per_m2": 1.15, "asymmetry": 0.67, "Vzz_axis": "at 82° to its shortest bond (to W)", "isotope": "17O", "quadrupole_coupling_size_MHz": 0.714, "highest_NQR_line_MHz": 0.2}, "O8": {"Vzz_1e21_V_per_m2": -4.01, "asymmetry": 0.82, "Vzz_axis": "at 88° to its shortest bond (to W)", "isotope": "17O", "quadrupole_coupling_size_MHz": 2.48, "highest_NQR_line_MHz": 0.676}, "O9": {"Vzz_1e21_V_per_m2": -0.91, "asymmetry": 0.63, "Vzz_axis": "at 88° to its shortest bond (to W)", "isotope": "17O", "quadrupole_coupling_size_MHz": 0.565, "highest_NQR_line_MHz": 0.159}, "O10": {"Vzz_1e21_V_per_m2": 4.47, "asymmetry": 0.61, "Vzz_axis": "at 16° to its shortest bond (to W)", "isotope": "17O", "quadrupole_coupling_size_MHz": 2.77, "highest_NQR_line_MHz": 0.782}, "O11": {"Vzz_1e21_V_per_m2": -1.73, "asymmetry": 0.79, "Vzz_axis": "at 69° to its shortest bond (to W)", "isotope": "17O", "quadrupole_coupling_size_MHz": 1.07, "highest_NQR_line_MHz": 0.293}, "O12": {"Vzz_1e21_V_per_m2": 10.8, "asymmetry": 0.41, "Vzz_axis": "towards a neighbouring Te", "isotope": "17O", "quadrupole_coupling_size_MHz": 6.66, "highest_NQR_line_MHz": 1.94}, "O13": {"Vzz_1e21_V_per_m2": 10.8, "asymmetry": 0.38, "Vzz_axis": "towards a neighbouring Te", "isotope": "17O", "quadrupole_coupling_size_MHz": 6.66, "highest_NQR_line_MHz": 1.95}}}, "structure": {"cell": {"a": 6.668, "b": 6.927, "c": 11.63, "alpha": 90.19, "beta": 98.15, "gamma": 93.41}, "sites": [["Nd", "2i", 0.1344, 0.3717, 0.3663], ["Nd", "2i", 0.2718, 0.8685, 0.8824], ["W", "2i", 0.251, 0.8833, 0.1886], ["W", "2i", 0.3859, 0.3726, 0.7016], ["Te", "2i", 0.253, 0.3908, 0.0497], ["Te", "2i", 0.3278, 0.8179, 0.5575], ["O", "2i", 0.0117, 0.1023, 0.8525], ["O", "2i", 0.0767, 0.3218, 0.1558], ["O", "2i", 0.1171, 0.6535, 0.4865], ["O", "2i", 0.1529, 0.4578, 0.7242], ["O", "2i", 0.1776, 0.8543, 0.679], ["O", "2i", 0.2309, 0.6678, 0.0491], ["O", "2i", 0.2948, 0.0474, 0.3091], ["O", "2i", 0.2994, 0.6556, 0.2801], ["O", "2i", 0.319, 0.2515, 0.5656], ["O", "2i", 0.3438, 0.0423, 0.0718], ["O", "2i", 0.4201, 0.1696, 0.8022], ["O", "2i", 0.4883, 0.6111, 0.6223], ["O", "2i", 0.4907, 0.5882, 0.8541]], "relaxed_in": "r²SCAN", "starting_structure": "a measured one from the Crystallography Open Database"}, "ground_state": {"method": "r²SCAN", "program": "our DFT code", "energy_above_hull_meV_per_atom": 0, "magnetic_order_without_4f_moments": "none"}, "notes_on_the_results": {"notes": ["In 10²¹ V/m², Vzz comes out as +6.98 (asymmetry 0.44) at Nd1 and −12.2 (asymmetry 0.29) at Nd2. That isn't given as a value, since the 4f electrons are frozen as a round shell, which leaves out their own gradient.", "By Löwdin's projections, O12's p orbital along the axis of Vzz holds 1.48 electrons, and the two across it 1.77 each on average; O13's p orbital along the axis of Vzz holds 1.48 electrons, and the two across it 1.79 each on average; O2's p orbital along the axis of Vzz holds 1.46 electrons, and the two across it 1.79 each on average. These counts move charge from anions to cations, so they compare only between sites with like neighbours, and to about 0.03 electron. In our tests such counts followed large changes of a gradient, but not always those of about 10%.", "Where the asymmetry is near 1, Vzz's sign and axis say little."]}, "run_times": {"this_property": ["Our DFT code, r²SCAN single point with electric field gradients (38 atoms, 80 k-points): 35 s on 16 vCPUs (AMD EPYC).", "Our DFT code, r²SCAN single point (38 atoms, 80 k-points): 58 s on 16 vCPUs (AMD EPYC).", "Together these used 25 vCPU-minutes."]}}